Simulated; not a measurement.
{"formula": "Ca3Mg7Cu2", "space_group": "R-3m", "property": "orbital make-up of the electronic states", "method": {"name": "r²SCAN, with Löwdin's projections of the states", "program": "our DFT code", "known_error": "In our tests on 61 crystals, our DFT code and VASP agreed within 0.05 eV on a centre and 1 point on a share nine times in ten, but another choice of orbitals often changes a share by 10 to 60% of itself, and typically moves a centre by 0.1 eV, or by 0.3 for an early metal's d and 0.7 for a metal's p."}, "notes": ["Our DFT code projects the states on free atoms' orbitals, made orthogonal by Löwdin's method, and our own script averages over energy, so counts and shares are approximate.", "A shell's centre is the mean energy of the middle 80% of its filled states, over all its element's atoms, and its marks are the means around their 10% and 90% points. Its count includes its share of the bonds, so a formally empty shell has one too.", "Energies are from the Fermi level, and states are counted down to −12 eV. A shell may have gaps between its marks, so its centre is a mean and needn't be a level. Weight in a distant band can pull a mark far out, and the centre too.", "Densities of states are of both spins, and are converged to about 5%, except beside narrow peaks and in dips. Those at the Fermi level are averaged over about 0.1 eV, so beside a steep edge they take in its tail.", "The empty d shell of Ca is projected on for the shares, and not for the counts.", "The d shell of Ca is wide enough to take in part of the neighbours' states, so its weight at the Fermi level can be too high."], "caution": "Some of these results are doubtful; see the notes after them.", "structure": {"cell": {"a": 6.12, "c": 27.436}, "sites": [["Ca", "3a", 0, 0, 0], ["Ca", "6c", 0, 0, 0.1444], ["Mg", "3b", 0, 0, 0.5], ["Mg", "18h", 0.1662, 0.8338, 0.2607], ["Cu", "6c", 0, 0, 0.3333]], "relaxed_in": "r²SCAN", "starting_structure": "a calculated one from the Alexandria database"}, "values": {"filled_shells": {"Cu 3d": {"electrons_per_atom": 9.9, "centre_eV": -3.03, "lower_mark_eV": -3.4, "upper_mark_eV": -2.6}}, "states_at_the_fermi_level_per_eV_per_atom": 0.58, "mean_states_per_eV_per_atom_in_ranges_from_the_fermi_level": {"−1.5 to 0 eV": 0.47, "−0.3 to 0 eV": 0.58, "0 to 0.3 eV": 0.59, "0 to 1.5 eV": 0.57}, "shares_at_the_fermi_level_percent": {"Ca 3d": 34, "Cu 3d": 2, "the rest": 64}, "states_at_the_fermi_level_per_eV_per_atom_of_its_element": {"Ca 3d": 0.79, "Cu 3d": 0.061}}, "ground_state": {"method": "r²SCAN", "program": "our DFT code", "energy_above_hull_meV_per_atom": 58, "magnetic_order": "none"}, "notes_on_the_results": {"notes": ["Within 1.5 eV of the Fermi level the density of states, per eV and atom and averaged over about 0.1 eV, is highest (0.63) at +0.85 eV. Within 1.5 eV of the Fermi level it is lowest (0.34) at −1.20 eV.", "The rest of the states lies in shells that aren't named, such as most elements' outer s, or in no orbital, as between the atoms. At the Fermi level it is so large that the named shells are a poor description. Most metals' empty p shells aren't projected on, so their neighbours' counts and shares take in part of that weight."]}, "run_times": {"this_property": ["Our DFT code, r²SCAN single point with density of states, 2 runs (12 atoms, 7×7×7 k-mesh, 13×13×13 k-mesh for the density of states): 31 to 33 s each on 16 vCPUs (AMD EPYC).", "Of these, the runs added for the analysis of the shells (methods run: r²SCAN) used 8.3 vCPU-minutes.", "Of these, the runs added for the analysis of the Fermi level (methods run: r²SCAN) used 8.8 vCPU-minutes.", "A calculation may also rest on runs that weren't added for it."]}}